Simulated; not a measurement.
{"formula": "Mn2Rh4GaAl", "space_group": "P4/mmm", "property": "altermagnetism and spin splitting", "method": {"name": "r²SCAN", "program": "dft", "known_error": "Its classing of a given order agreed with a second analysis for all 137 antiferromagnets in our tests, so it is as sure as the calculated order and structure."}, "notes": ["The remaining notes are on the crystal's structure and ground state.", "r²SCAN can give a metal moments that are too large, or that the real one lacks, and can choose the wrong order."], "caution": "The crystal's structure or ground state is in some doubt; see the notes after the results.", "values": {"is_altermagnet": false, "largest_spin_moment_within_a_sphere_μB": 3.91}, "structure": {"cell": {"a": 4.255, "c": 6.022}, "sites": [["Mn", "1a", 0, 0, 0], ["Mn", "1d", 0.5, 0.5, 0.5], ["Rh", "4i", 0, 0.5, 0.2488], ["Ga", "1b", 0, 0, 0.5], ["Al", "1c", 0.5, 0.5, 0]], "relaxed_in": "r²SCAN", "starting_structure": "a calculated one from the Open Quantum Materials Database"}, "ground_state": {"method": "r²SCAN", "program": "dft", "energy_above_hull_meV_per_atom": 0, "magnetic_order": "antiferromagnetic"}, "notes_on_the_results": {"notes": ["In the calculated order, spins are opposed in half of the Mn1–Mn1 pairs at 4.25 Å and in half of the Mn2–Mn2 pairs at 4.25 Å. An element's sites are numbered as they come in the structure. The real crystal's pattern can be another.", "It isn't an altermagnet, since a translation takes one spin's atoms to the other's, which makes the two spins' bands the same at every k-point. None of the orders that were searched is one.", "The remaining notes are on the crystal's structure and ground state.", "In its magnetic order, a distortion strains the crystal by up to 0.2%, which is averaged out in the structure that is given."]}}